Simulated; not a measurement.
{"formula": "Ba3GdRu2O9", "space_group": "P6_3/mmc", "property": "a calculation that gave no result", "of": {"calculation": "the phonons' Boltzmann equation", "settings": {"functional": "r2SCAN", "temperature": 300, "grain": 100}}, "method": {"name": "the phonons' Boltzmann equation, for the crystal as relaxed in r²SCAN", "program": "dft"}, "notes": ["The remaining notes are on the crystal's structure and ground state.", "r²SCAN can choose the wrong magnetic order, or give one to a crystal that really has none."], "caution": "The crystal's structure or ground state is in some doubt; see the notes after the results.", "structure": {"cell": {"a": 5.931, "c": 14.608}, "sites": [["Ba", "2b", 0, 0, 0.25], ["Ba", "4f", "1/3", "2/3", 0.1007], ["Gd", "2a", 0, 0, 0], ["Ru", "4f", "1/3", "2/3", 0.6626], ["O", "6h", 0.5111, 0.0222, 0.25], ["O", "12k", 0.1764, 0.3528, 0.5904]], "relaxed_in": "r²SCAN", "starting_structure": "a measured one from the Crystallography Open Database"}, "ground_state": {"method": "r²SCAN", "program": "dft", "energy_above_hull_meV_per_atom": 0, "magnetic_order": "antiferromagnetic"}, "notes_on_the_results": {"notes": ["The conductivity isn't settled, since in 2 of the first 2 pairs of displaced supercells the electrons settled with other magnetic moments than the crystal's at rest.", "The remaining notes are on the crystal's structure and ground state.", "Without a U, the gap in r²SCAN of a compound with moments on an open d shell can be several times too narrow.", "The ground state leaves out spin–orbit coupling, which is strong on Ru, and can change or remove the moments, and with them the order and any gap."]}, "run_times": {"this_calculation": ["Drawing of randomly displaced supercells: 4 s on 4 vCPUs (AMD EPYC).", "r²SCAN single point, 4 runs (spin-polarised): from 2.7 min to 4.8 min (both of those: 180 atoms, 4 k-points) on 16 vCPUs (AMD EPYC), summing to 15 min.", "Together these used 4.1 vCPU-hours."]}}